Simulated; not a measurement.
{"formula": "Ba4Nb2TeO12", "space_group": "R3m", "property": "point defect", "of": {"defect": "Fe on Nb's site", "site": ["Nb", "3a", 0, 0, 0.2854]}, "method": {"name": "r²SCAN supercell at one k-point, searched from several starting structures in PBEsol, relaxed in VASP, given its energies by single points in our DFT code, corrected for its size, and set against HSE06's band edges", "program": "VASP 6.6.1 for the supercells' structures, with our DFT code for their energies, our DFT code for the band edges and the permittivity, and pydefect 0.10.1 for the correction", "known_error": "Twenty-nine levels of Ti to Cu, nearly all in tetrahedral semiconductors, were 0.2 eV from measured ones on average, but both in gaps of over 3.5 eV were 0.8 too high; formation energies were 0.5 eV off for Schottky and Frenkel pairs, nearly all in halides, and a like calculation of neutral oxygen vacancies was 0.8 eV off. All those tests but the oxygen vacancies' had VASP's energies for the supercells, and not our DFT code's. The cells weren't relaxed again in our DFT code, which would usually change the energies only slightly. A capture's relaxation and emission peak are more sensitive to that."}, "notes": ["Where Fe has a partly filled d or f shell, its levels are less sure, since r²SCAN misplaces such a shell.", "The remaining notes are on the crystal's structure and ground state.", "In a wide-gap oxide of Ti, V, Nb, Ta, Mo or W, the gap in r²SCAN is typically 0 to 15% below the measured edge of absorption, by our tests."], "caution": "Some of these results are doubtful; see the notes after them.", "structure": {"cell": {"a": 5.793, "c": 28.393}, "sites": [["Ba", "3a", 0, 0, 0], ["Ba", "3a", 0, 0, 0.1478], ["Ba", "3a", 0, 0, 0.4228], ["Ba", "3a", 0, 0, 0.576], ["Nb", "3a", 0, 0, 0.2854], ["Nb", "3a", 0, 0, 0.8642], ["Te", "3a", 0, 0, 0.7063], ["O", "9b", 0.161, 0.839, 0.7402], ["O", "9b", 0.1695, 0.8305, 0.5023], ["O", "9b", 0.1711, 0.8289, 0.9172], ["O", "9b", 0.1721, 0.8279, 0.3299]], "relaxed_in": "r²SCAN", "starting_structure": "a guess, made by putting other elements into another crystal's structure, and relaxing or resizing it with learned potentials"}, "values": {"host_band_gap_eV": 4.43, "stable_charges": [0, -1, -2, -4], "transition_levels": [{"charges": "0/-1", "above_valence_band_eV": 1.47, "below_conduction_band_eV": 2.96}, {"charges": "-1/-2", "above_valence_band_eV": 1.5, "below_conduction_band_eV": 2.93}, {"charges": "-2/-4", "above_valence_band_eV": 3.12, "below_conduction_band_eV": 1.31}], "formation_energy_with_fermi_level_at_valence_band_top_eV": {"0": 2.09, "-1": 3.56, "-2": 5.07, "-3": 8.58, "-4": 11.3}, "formation_energy_with_fermi_level_in_mid_gap_eV": 0.64, "growth_for_these_energies": {"favours_the_defect": "most", "chemical_potentials_from_elements_at_0_K_eV": {"Fe": -2.93, "Nb": -8.29}, "in_equilibrium_with": ["O₂ gas at 1000 K and 1 bar", "solid Ba₅Nb₄O₁₅ from the Materials Project", "solid Ba₃Te₂O₉ from the Materials Project", "solid Ba₃TeO₆ (structure by analogy)", "solid Ba₃Fe₂TeO₉ from the Materials Project"]}, "unpaired_electrons": {"0": 3, "-1": 4, "-2": 5, "-4": 5}, "capture_of_a_carrier": {"charge_before": -4, "captures": "hole", "zero_phonon_line_eV": 2.72, "relaxation_energy_eV": 0.77, "mean_phonon_energy_meV": 50, "huang_rhys_factor": null, "classical_barrier_to_nonradiative_capture_eV": 1.22, "emission_peak_if_radiative_eV": 1.95, "emission_width_at_300_K_eV": 0.54}}, "ground_state": {"method": "r²SCAN", "program": "our DFT code", "energy_above_hull_meV_per_atom": 1, "magnetic_order": "none"}, "notes_on_the_results": {"notes": ["Charges from +1 to −4 were calculated, in a supercell of 57 atoms whose images lie 10.0 Å apart. There, at one mean-value k-point, away from Γ, VASP relaxed 32 defect structures with PBEsol, and then, with r²SCAN, the best at each charge that the defect held. A relaxation stops, often at its first step in the second functional, once it is predicted to gain under 4 meV more in the first or 8 meV in the second, and that gain is counted. One that runs out of steps may have up to 50 meV left. The size correction (after Kumagai and Oba) uses a static permittivity of 17 to 35 by axis. Of two sites it is on the one that is lowest at a charge of −3, by 1.50 eV in PBEsol. Its other charges were started only there, and on another site its levels may differ.", "Aligned by the mean electrostatic potential, HSE06's valence-band top lies 0.80 eV below r²SCAN's, and its conduction-band bottom 0.33 eV above r²SCAN's, whose gap is 3.31 eV with the supercell's settings. These values leave out spin–orbit coupling, which narrows the ground state's gap by 0.02 eV. Unless it is said below, a deep level stays put while those edges move, so its depth changes by that edge's shift.", "The formation energies and levels are from single points in our DFT code with r²SCAN, at the same k-point, on the structures that VASP relaxed: the perfect cell's and the defect's at charges of 0, −1, −2, −3 and −4. The elements' energies are our DFT code's too, as the chemical potentials are. The structures, the spins, the orbitals that decide which states count and the relaxation that follows a capture are VASP's. So are r²SCAN's own gap and band edges above, and the energy by which the perfect crystal traps a carrier, which therefore compares only roughly with the energies here. Any other structure's energy is VASP's, plus the two codes' difference at the nearest of those charges.", "The level (−2/−4) takes more than one electron at once (negative U), and there the charge −3 lies 0.40 eV higher.", "At a charge of −2, with five unpaired electrons and 83% of the atoms' spin on one Fe, it has 5 O at 1.90 to 2.32 Å, where Nb had 6 O at 1.90 to 2.14 Å (of which 1 O is now 2.37 Å away). At a charge of −4, with five unpaired electrons and 83% of the atoms' spin on one Fe, it has 6 O at 1.89 to 2.31 Å, where Nb had 6 O at 1.90 to 2.14 Å. At a charge of −1, with four unpaired electrons and 84% of the atoms' spin on one Fe, it has 4 O at 1.77 to 1.95 Å, where Nb had 6 O at 1.90 to 2.14 Å (of which 2 O are now 2.42 to 2.49 Å away), and lies 0.3 Å off the site. At a charge of 0, with three unpaired electrons and 82% of the atoms' spin on one Fe, it has 4 O at 1.74 to 1.95 Å, where Nb had 6 O at 1.90 to 2.14 Å (of which 2 O are now 2.34 to 2.38 Å away).", "These energies put the crystal 1 meV per atom above its competing phases of other formulas, which is within the functional's error, so it is taken as level with them, which narrows the chemical potentials' range or fixes them.", "At a charge of −4 the defect can capture a hole from the valence-band top, which frees 2.72 eV. The atoms then move, by 5.0 amu^½ Å in mass-weighted distance, and give 0.77 eV to phonons, so the emission peaks at 1.95 eV. Of that relaxation, 0.10 eV is the correction for the cell's size, mostly for the ions' polarisation beyond it. The motion and its forces are only those within the cell. By the forces that set off that motion, the phonons' mean energy is 50 meV, and so the Huang–Rhys factor is 16. That makes the band 0.46 eV wide at half its height in the cold, and 0.54 eV at 300 K. The two states' parabolas cross 1.2 eV up, which is the classical barrier to capture without light. Any error in HSE06's gap passes into these energies. This capture is at the level (−3/−4), 2.72 eV above the valence-band top and 1.71 eV below the conduction-band bottom. That isn't among the levels above, since the state at a charge of −3 misses being stable by 0.40 eV where it comes nearest. In that state, with four unpaired electrons and 91% of the atoms' spin on one Fe, it has 6 O at 1.96 to 2.38 Å, where Nb had 6 O at 1.90 to 2.14 Å. Stiff modes rule the phonons' mean energy, and far softer ones the atoms' motion, so that Huang–Rhys factor can't be trusted. This isn't the light of a transition within Fe's own d or f shells, which wasn't calculated. The hole is taken from its band's edge, though by this method it first traps itself in this crystal, by 0.74 eV, which would lower the zero-phonon line by as much. In our tests in GaN, this method's emission peaks were 0.15 to 0.9 eV too low.", "These further numbers aren't settled. A state at a charge of +1 isn't counted, since some of the charge is in a band. If it is counted, then by r²SCAN's own states, at +1, 0, −1, −2, −3 and −4, (+1/0) lies 0.04 eV above the valence-band top. A carrier in a wide orbital is counted from its band edge there, and moves with it from r²SCAN to HSE06. The energy of so spread a hole depends on the cell. At its one k-point, the perfect crystal's highest filled level lies 0.03 eV below the valence-band top.", "O₂ is taken as no richer than at 1000 K and 1 bar, and all else is at 0 K. With the Fermi level less than 1.90 eV below the conduction-band bottom its energy is below zero, so it would form until it had pushed the Fermi level back.", "By this method, the last electron at a charge of −4 is bound hardly more deeply, if at all, than one that traps itself in the perfect crystal, which gains 1.24 eV with its self-interaction avoided. So it may belong or pass to the host, and that charge may not be stable. The charge −1 is stable by only 0.02 eV, which is within this method's error, so it may not be stable at all. Only the nearest neighbours are listed, so longer bonds may be left out. In such a compound of Nb, HSE06's gap may be too wide as well as too narrow, and the levels' depths err with it. The edges' error also passes into the formation energies of charged states, and of those with a shallow or localised carrier."]}, "run_times": {"this_property": ["Our DFT code, r²SCAN single point (19 atoms, 32 k-points): 12 s on 4 vCPUs (AMD EPYC).", "Our DFT code, HSE06 single point with band energies (19 atoms, 25 k-points, bands at 3 k-points): 44 s on 16 vCPUs (AMD EPYC).", "Our DFT code, r²SCAN single point with band energies (19 atoms, 64 k-points, bands at 4 k-points): 14 s on 4 vCPUs (AMD EPYC).", "Our DFT code, r²SCAN DFPT Γ-point phonons, permittivity and Born charges with their ground state (19 atoms, 32 k-points, further k-points of its own for the field's response): 43 s on 16 vCPUs (AMD EPYC).", "pydefect, finite-size charge corrections, 34 runs: 2 to 4 s each on 4 vCPUs, summing to 77 s.", "Our DFT code, r²SCAN single point, 6 runs (57 atoms, 1 k-point): from 52 s to 2.0 min (spin-polarised, charged cell) on 4 vCPUs (Intel Xeon), summing to 8.2 min.", "Its runs, timed or not, include those on the perfect crystal, and any on an element, but not those behind its hull of competing phases."]}}